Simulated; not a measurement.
{"formula": "Ca2Ag3In5", "space_group": "Cmc2_1", "property": "orbital make-up of the electronic states", "method": {"name": "r²SCAN, with Löwdin's projections of the states", "program": "our DFT code", "known_error": "In our tests on 61 crystals, our DFT code and VASP agreed within 0.05 eV on a centre and 1 point on a share nine times in ten, but another choice of orbitals often changes a share by 10 to 60% of itself, and typically moves a centre by 0.1 eV, or by 0.3 for an early metal's d and 0.7 for a metal's p."}, "notes": ["Our DFT code projects the states on free atoms' orbitals, made orthogonal by Löwdin's method, and our own script averages over energy, so counts and shares are approximate.", "A shell's centre is the mean energy of the middle 80% of its filled states, over all its element's atoms, and its marks are the means around their 10% and 90% points. Its count includes its share of the bonds, so a formally empty shell has one too.", "Energies are from the Fermi level, and states are counted down to −12 eV, or −17 for In 5s and In 5p. A shell may have gaps between its marks, so its centre is a mean and needn't be a level. Weight in a distant band can pull a mark far out, and the centre too.", "Densities of states are of both spins, and are converged to about 5%, except beside narrow peaks and in dips. Those at the Fermi level are averaged over about 0.1 eV, so beside a steep edge they take in its tail.", "The rest of the states lies in shells that aren't named, such as most elements' outer s, or in no orbital, as between the atoms. Most metals' empty p shells aren't projected on, so their neighbours' counts and shares take in part of that weight.", "The empty d shell of Ca is projected on for the shares, and not for the counts.", "The d shell of Ca is wide enough to take in part of the neighbours' states, so its weight at the Fermi level can be too high.", "These states are calculated without spin–orbit coupling, which would split In 5p."], "structure": {"cell": {"a": 4.678, "b": 27.039, "c": 7.484}, "sites": [["Ca", "4a", 0, 0.0188, 0], ["Ca", "4a", 0, 0.3229, 0.0708], ["Ag", "4a", 0, 0.11, 0.7475], ["Ag", "4a", 0, 0.2738, 0.582], ["Ag", "4a", 0, 0.4538, 0.7827], ["In", "4a", 0, 0.0998, 0.3593], ["In", "4a", 0, 0.2073, 0.2815], ["In", "4a", 0, 0.207, 0.8756], ["In", "4a", 0, 0.3781, 0.5115], ["In", "4a", 0, 0.446, 0.1715]], "relaxed_in": "r²SCAN", "starting_structure": "a calculated one from the Alexandria database"}, "values": {"filled_shells": {"Ag 4d": {"electrons_per_atom": 9.8, "centre_eV": -5.31, "lower_mark_eV": -6.0, "upper_mark_eV": -4.6}, "In 5s": {"electrons_per_atom": 1.3, "centre_eV": -5.46, "lower_mark_eV": -8.0, "upper_mark_eV": -1.6}, "In 5p": {"electrons_per_atom": 2.4, "centre_eV": -2.63, "lower_mark_eV": -6.5, "upper_mark_eV": -0.4}}, "states_at_the_fermi_level_per_eV_per_atom": 0.36, "mean_states_per_eV_per_atom_in_ranges_from_the_fermi_level": {"−1.5 to 0 eV": 0.43, "−0.3 to 0 eV": 0.38, "0 to 0.3 eV": 0.34, "0 to 1.5 eV": 0.33}, "shares_at_the_fermi_level_percent": {"In 5p": 58, "Ca 3d": 20, "In 5s": 9, "Ag 4d": 4, "the rest": 9}, "states_at_the_fermi_level_per_eV_per_atom_of_its_element": {"Ca 3d": 0.35, "Ag 4d": 0.045, "In 5s": 0.066, "In 5p": 0.41}}, "ground_state": {"method": "r²SCAN", "program": "our DFT code", "energy_above_hull_meV_per_atom": 29, "magnetic_order": "none"}, "notes_on_the_results": {"notes": ["Within 1.5 eV of the Fermi level the density of states, per eV and atom and averaged over about 0.1 eV, is highest (0.47) at −0.90 eV. Within 1.5 eV of the Fermi level it is lowest (0.25) at +0.90 eV."]}, "run_times": {"this_property": ["Our DFT code, r²SCAN single point with density of states, 2 runs (20 atoms, 320 k-points, 1,764-point k-mesh for the density of states): 5.8 to 5.9 min each on 16 vCPUs (AMD EPYC).", "Of these, the runs added for the analysis of the shells (methods run: r²SCAN) used 92 vCPU-minutes.", "Of these, the runs added for the analysis of the Fermi level (methods run: r²SCAN) used 95 vCPU-minutes.", "A calculation may also rest on runs that weren't added for it."]}}